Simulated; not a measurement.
{"formula": "K2Ru(SO4)2·6H2O", "space_group": "P2_1/c", "property": "orbital make-up of the electronic states", "method": {"name": "r²SCAN, with Löwdin's projections of the states", "program": "our DFT code", "known_error": "In our tests on 61 crystals, our DFT code and VASP agreed within 0.05 eV on a centre and 1 point on a share nine times in ten, but another choice of orbitals often changes a share by 10 to 60% of itself, and typically moves a centre by 0.1 eV, or by 0.3 for an early metal's d and 0.7 for a metal's p."}, "notes": ["Our DFT code projects the states on free atoms' orbitals, made orthogonal by Löwdin's method, and our own script averages over energy, so counts and shares are approximate.", "A shell's centre is the mean energy of the middle 80% of its filled states, over all its element's atoms, and its marks are the means around their 10% and 90% points. Its count includes its share of the bonds, so a formally empty shell has one too.", "Energies are from the valence-band top, and states are counted down to −12 eV, or −17 for K 3p. A shell may have gaps between its marks, so its centre is a mean and needn't be a level. Weight in a distant band can pull a mark far out, and the centre too.", "The shares of the highest filled and the lowest empty state are means over any states that are degenerate with them. Those within 0.3 eV can differ, since a flatter band nearby can outweigh that state.", "The rest of the states lies in shells that aren't named, such as most elements' outer s, or in no orbital, as between the atoms. At the lowest empty state it is so large that the named shells are a poor description. Most metals' empty p shells aren't projected on, so their neighbours' counts and shares take in part of that weight.", "The remaining notes are on the crystal's structure and ground state.", "The gap in r²SCAN is typically 20 to 30% too narrow, by our tests."], "caution": "Some of these results are doubtful; see the notes after them.", "values": {"filled_shells": {"K 3p": {"electrons_per_atom": 6.0, "centre_eV": -14.11, "lower_mark_eV": -14.2, "upper_mark_eV": -14.1}, "Ru 4d": {"electrons_per_atom": 6.8, "centre_eV": -0.68, "lower_mark_eV": -6.5, "upper_mark_eV": 0.0}, "H 1s": {"electrons_per_atom": 0.3, "centre_eV": -9.91, "lower_mark_eV": -10.9, "upper_mark_eV": -7.0}, "S 3p": {"electrons_per_atom": 1.2, "centre_eV": -8.72, "lower_mark_eV": -10.0, "upper_mark_eV": -6.8}, "O 2p": {"electrons_per_atom": 4.9, "centre_eV": -6.14, "lower_mark_eV": -10.0, "upper_mark_eV": -3.3}}, "shares_within_0.3_eV_of_the_valence_band_top_percent": {"Ru 4d": 92, "O 2p": 6, "H 1s": 1, "the rest": 1}, "shares_within_0.3_eV_of_the_conduction_band_bottom_percent": {"Ru 4d": 69, "O 2p": 15, "H 1s": 2, "the rest": 14}, "shares_of_the_highest_filled_state_percent": {"Ru 4d": 90, "O 2p": 8, "H 1s": 1, "the rest": 1}, "shares_of_the_lowest_empty_state_percent": {"H 1s": 14, "Ru 4d": 3, "O 2p": 2, "the rest": 81}}, "structure": {"cell": {"a": 6.142, "b": 12.257, "c": 8.863, "beta": 104.89}, "sites": [["K", "4e", 0.3531, 0.155, 0.6422], ["Ru", "2a", 0, 0, 0], ["H", "4e", 0.0026, 0.1918, 0.8623], ["H", "4e", 0.0683, 0.6028, 0.7692], ["H", "4e", 0.0951, 0.1222, 0.2569], ["H", "4e", 0.3237, 0.0871, 0.2209], ["H", "4e", 0.3314, 0.6478, 0.5283], ["H", "4e", 0.3514, 0.559, 0.4067], ["S", "4e", 0.2714, 0.6318, 0.0843], ["O", "4e", 0.041, 0.1186, 0.832], ["O", "4e", 0.0486, 0.6705, 0.1004], ["O", "4e", 0.1706, 0.1136, 0.1728], ["O", "4e", 0.2441, 0.57, 0.9375], ["O", "4e", 0.3173, 0.5688, 0.508], ["O", "4e", 0.379, 0.5599, 0.2173], ["O", "4e", 0.4217, 0.727, 0.085]], "relaxed_in": "r²SCAN", "starting_structure": "a calculated one from the Materials Project"}, "ground_state": {"method": "r²SCAN", "program": "our DFT code", "energy_above_hull_meV_per_atom": 27, "magnetic_order": "none"}, "notes_on_the_results": {"notes": ["What a shell has below the lowest energy that is counted, as in the 2s bands of N, O and F, is left out, so its count can be short. That limit may run through a band here, so the marks and centres of H 1s, S 3p and O 2p may depend on it.", "The highest energy at which K 3p holds most of the states is −14.07 eV, and the next band begins 1.90 eV above that."]}, "run_times": {"this_property": ["Our DFT code, r²SCAN single point with density of states (62 atoms, 45 k-points, 350-point k-mesh for the density of states): 1.8 min on 16 vCPUs (AMD EPYC)."]}}